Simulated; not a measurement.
{"formula": "C10H16Cl4CuN2", "space_group": "P1", "property": "band gap", "method": {"name": "HSE06, without phonons or spin–orbit coupling", "program": "dft", "known_error": "In our tests on 44 magnetic insulators of 3d metals, HSE06 missed the measured gap, mostly an edge of absorption, by 0.7 eV on average, and was usually too wide."}, "notes": ["The least direct gap is taken within one spin.", "Excitations within a partly filled d shell can absorb light far below this gap.", "Coordinates of k are in the reciprocal axes of the conventional cell.", "The remaining notes are on the crystal's structure and ground state.", "r²SCAN binds monovalent Cu in halides too weakly against divalent Cu and the metal, by 0.3 to 0.5 eV for each Cu atom in our tests against measurement. So it makes the real CuCl, CuBr and CuI unstable, and halides with less Cu too stable.", "r²SCAN+rVV10 can choose the wrong magnetic order, or give one to a crystal that really has none."], "caution": "The crystal's structure or ground state is in some doubt; see the notes after the results.", "structure": {"cell": {"a": 7.734, "b": 7.812, "c": 11.859, "alpha": 87.02, "beta": 89.19, "gamma": 88.92}, "sites": [["N", "1a", 0, 0, 0], ["N", "1a", 0.1303, 0.4058, 0.315], ["N", "1a", 0.4078, 0.9414, 0.4788], ["N", "1a", 0.6194, 0.6087, 0.821], ["H", "1a", 0.0069, 0.4575, 0.3159], ["H", "1a", 0.0527, 0.8299, 0.8125], ["H", "1a", 0.068, 0.0193, 0.9245], ["H", "1a", 0.0416, 0.8592, 0.1529], ["H", "1a", 0.1037, 0.2334, 0.0478], ["H", "1a", 0.0899, 0.2938, 0.4747], ["H", "1a", 0.1126, 0.7546, 0.029], ["H", "1a", 0.1736, 0.9315, 0.3899], ["H", "1a", 0.1567, 0.8875, 0.5386], ["H", "1a", 0.1733, 0.5163, 0.156], ["H", "1a", 0.2511, 0.7314, 0.4508], ["H", "1a", 0.2329, 0.9274, 0.078], ["H", "1a", 0.3023, 0.1346, 0.5736], ["H", "1a", 0.4136, 0.8357, 0.6433], ["H", "1a", 0.4813, 0.4048, 0.1502], ["H", "1a", 0.4759, 0.9297, 0.4037], ["H", "1a", 0.5013, 0.5487, 0.8257], ["H", "1a", 0.5889, 0.2232, 0.3138], ["H", "1a", 0.5533, 0.7304, 0.5471], ["H", "1a", 0.5459, 0.7411, 0.9603], ["H", "1a", 0.5648, 0.2459, 0.6245], ["H", "1a", 0.5981, 0.1241, 0.9816], ["H", "1a", 0.6686, -0.0256, 0.6914], ["H", "1a", 0.6691, 0.2138, 0.4942], ["H", "1a", 0.6977, 0.4769, 0.6816], ["H", "1a", 0.7034, 0.1225, 0.8494], ["H", "1a", 0.7683, 0.9459, 0.5587], ["H", "1a", 0.7766, 0.3626, 0.0154], ["H", "1a", 0.7668, 0.9029, 0.0617], ["H", "1a", 0.9086, 0.3179, 0.8973], ["H", "1a", 0.9895, 0.6127, 0.6756], ["H", "1a", 0.9307, 0.1498, 0.1357], ["Cu", "1a", 0.2245, 0.2897, 0.7749], ["Cu", "1a", 0.7454, 0.7534, 0.2968], ["C", "1a", 0.1043, 0.8758, 0.0704], ["C", "1a", 0.1824, 0.3103, 0.4056], ["C", "1a", 0.2316, 0.4395, 0.2242], ["C", "1a", 0.2348, 0.8678, 0.463], ["C", "1a", 0.3482, 0.2406, 0.4075], ["C", "1a", 0.3985, 0.3752, 0.2224], ["C", "1a", 0.4021, 0.1284, 0.5077], ["C", "1a", 0.4576, 0.2751, 0.3147], ["C", "1a", 0.5064, 0.8542, 0.574], ["C", "1a", 0.5804, 0.1571, 0.5572], ["C", "1a", 0.647, -0.0213, 0.6008], ["C", "1a", 0.6487, 0.722, 0.8991], ["C", "1a", 0.7356, 0.5691, 0.741], ["C", "1a", 0.7245, 0.1175, 0.9402], ["C", "1a", 0.8034, 0.8088, 0.8978], ["C", "1a", 0.8177, 0.9481, 0.9791], ["C", "1a", 0.8448, 0.2611, -0.0274], ["C", "1a", 0.8941, 0.6467, 0.7386], ["C", "1a", 0.9282, 0.7678, 0.8169], ["C", "1a", 0.9781, 0.1728, 0.0492], ["Cl", "1a", 0.2931, 0.439, 0.9271], ["Cl", "1a", 0.321, 0.0263, 0.8361], ["Cl", "1a", 0.3048, 0.4928, 0.6474], ["Cl", "1a", 0.4934, 0.8485, 0.2211], ["Cl", "1a", 0.8089, 0.556, 0.1715], ["Cl", "1a", 0.8392, 0.6005, 0.4492], ["Cl", "1a", 0.8468, 0.0118, 0.333], ["Cl", "1a", 0.9951, 0.1945, 0.6861]], "relaxed_in": "r²SCAN+rVV10", "starting_structure": "a measured one from the Crystallography Open Database"}, "values": {"band_gap_eV": 2.9, "gap_type": "between opposite spins", "valence_top_at": "zone-boundary point k = (0.5, 0, 0.5)", "conduction_bottom_at": "zone-boundary point k = (0, 0.5, 0)", "least_direct_gap_eV": 3.05, "least_direct_gap_at": "zone-boundary point k = (0.5, 0, 0.5)", "sizes_of_the_largest_moments_within_atomic_spheres_μB": {"Cu": 0.66}}, "ground_state": {"method": "r²SCAN+rVV10", "program": "dft", "energy_above_hull_meV_per_atom": 141, "band_gap_eV": 1.25, "magnetic_order": "ferromagnetic", "kind_of_order_is_decided_in_this_method": false}, "notes_on_the_results": {"notes": ["The valence top is in the majority spin, and the conduction bottom in the other.", "The remaining notes are on the crystal's structure and ground state.", "The crystal's relaxation moved far from the starting structure.", "Its volume ends 7% smaller than in the measured structure from which it began. The calculation leaves out thermal and zero-point expansion.", "The magnetic order is undecided, since the lowest states are too close to rank with confidence. The spins lie 7.5 Å or more apart and hardly couple, so they would be paramagnetic at all but the lowest temperatures."]}, "run_times": {"this_property": ["HSE06 single point with band energies (66 atoms, 12 k-points, bands at 8 k-points, spin-polarised): 4.5 min on 32 vCPUs (Intel Xeon)."]}}